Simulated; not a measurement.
{"formula": "Ba2CoRhO6", "space_group": "I4/mmm", "property": "orbital make-up of the electronic states", "method": {"name": "r²SCAN+U (U = 2.3 eV on Co), with Löwdin's projections of the states", "program": "our DFT code", "known_error": "In our tests on eleven compounds of Cr to Ni, VASP's U, which acts on other orbitals than our DFT code's, gave the d states 1 to 9 points more of the valence edge, in one made the lowest empty state another band's, and moved the d states' centre up by up to 0.4 eV and the anion's p down by up to 0.6 in the five where those were compared, while another choice of orbitals often changes a share by 10 to 60% of itself."}, "notes": ["Our DFT code projects the states on free atoms' orbitals, made orthogonal by Löwdin's method, and our own script averages over energy, so counts and shares are approximate.", "A shell's centre is the mean energy of the middle 80% of its filled states, over all its element's atoms, and its marks are the means around their 10% and 90% points. Its count includes its share of the bonds, so a formally empty shell has one too.", "What a shell has below the lowest energy that is counted, as in the 2s bands of N, O and F, is left out, so its count can be short.", "Energies are from the Fermi level, and states are counted down to −12 eV, or −17 for Ba 5p. A shell may have gaps between its marks, so its centre is a mean and needn't be a level. Weight in a distant band can pull a mark far out, and the centre too.", "The U lowers the filled states of the shell that it acts on and raises the empty ones, so these figures depend on its size.", "Densities of states are of both spins, and are converged to about 5%, except beside narrow peaks and in dips. Those at the Fermi level are averaged over about 0.1 eV, so beside a steep edge they take in its tail.", "The rest of the states lies in shells that aren't named, such as most elements' outer s, or in no orbital, as between the atoms. Most metals' empty p shells aren't projected on, so their neighbours' counts and shares take in part of that weight.", "The empty d shell of Ba is projected on for the shares, and not for the counts.", "The d shell of Ba is wide enough to take in part of the neighbours' states, so its weight at the Fermi level can be too high.", "These states are calculated without spin–orbit coupling, which would split Ba 5p.", "The remaining notes are on the crystal's structure and ground state.", "r²SCAN+U can choose the wrong magnetic order, or give one to a crystal that really has none."], "caution": "The crystal's structure or ground state is in some doubt; see the notes after the results.", "values": {"filled_shells": {"Ba 5p": {"electrons_per_atom": 5.9, "centre_eV": -10.82, "lower_mark_eV": -11.2, "upper_mark_eV": -9.0}, "Co 3d": {"electrons_per_atom": 6.9, "centre_eV": -5.07, "lower_mark_eV": -7.2, "upper_mark_eV": -1.8}, "Rh 4d": {"electrons_per_atom": 6.7, "centre_eV": -4.44, "lower_mark_eV": -6.5, "upper_mark_eV": -0.8}, "O 2p": {"electrons_per_atom": 5.1, "centre_eV": -2.87, "lower_mark_eV": -6.1, "upper_mark_eV": -1.0}}, "states_at_the_fermi_level_per_eV_per_atom": 0.27, "mean_states_per_eV_per_atom_in_ranges_from_the_fermi_level": {"−1.5 to 0 eV": 0.61, "−0.3 to 0 eV": 0.2, "0 to 0.3 eV": 0.29, "0 to 1.5 eV": 0.31}, "shares_at_the_fermi_level_percent": {"O 2p": 46, "Rh 4d": 39, "Co 3d": 8, "Ba 5d": 4, "the rest": 3}, "states_at_the_fermi_level_per_eV_per_atom_of_its_element": {"Ba 5d": 0.049, "Co 3d": 0.21, "Rh 4d": 1.04, "O 2p": 0.21}}, "structure": {"cell": {"a": 5.738, "c": 7.797}, "sites": [["Ba", "4d", 0, 0.5, 0.25], ["Co", "2a", 0, 0, 0], ["Rh", "2b", 0, 0, 0.5], ["O", "4e", 0, 0, 0.2438], ["O", "8h", 0.2586, 0.2586, 0]], "relaxed_in": "r²SCAN+U (U = 2.3 eV on Co)", "starting_structure": "a calculated one from the Alexandria database"}, "ground_state": {"method": "r²SCAN+U", "program": "our DFT code", "energy_above_hull_meV_per_atom": 29, "magnetic_order": "ferromagnetic", "kind_of_order_is_decided_in_this_method": false}, "notes_on_the_results": {"notes": ["Within 1.5 eV of the Fermi level the density of states, per eV and atom and averaged over about 0.1 eV, is highest (1.16) at the lower end of that range. Within 1.5 eV of the Fermi level it is lowest (0.10) at +1.35 eV.", "The remaining notes are on the crystal's structure and ground state.", "The Co and Rh ions lie on a symmetry axis and, by a rough count from the net moment, may have their d level partly filled, and no run started from a Jahn–Teller distortion that alternates from ion to ion. So r²SCAN+U could have missed a gap that needs such a distortion, or an order of the orbitals or charges.", "The electrons with a U may settle in several states, and this is the lowest that a search found in this cell.", "The crystal comes out as a metal with its U, which suits insulators: a U favours moments, and an order of charges or orbitals that would open a gap can be missed.", "The ground state leaves out spin–orbit coupling, which is strong on Rh, and can change or remove the moments, and with them the order and any gap."]}, "run_times": {"this_property": ["Our DFT code, r²SCAN+U single point with density of states, 2 runs (10 atoms, 9×9×9 k-mesh, 16×16×16 k-mesh for the density of states, spin-polarised): 43 to 49 s each on 16 vCPUs (AMD EPYC).", "Of these, the runs added for the analysis of the shells (methods run: r²SCAN+U) used 11 vCPU-minutes.", "Of these, the runs added for the analysis of the Fermi level (methods run: r²SCAN+U) used 13 vCPU-minutes.", "A calculation may also rest on runs that weren't added for it."]}}